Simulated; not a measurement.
{"formula": "Zn3Al4", "space_group": "C2/m", "property": "Bader charges", "method": {"name": "r²SCAN, with Bader's analysis of the density", "program": "our DFT code", "known_error": "In our tests on over 100 crystals, our DFT code's and VASP's mean charges of an element differed by 0.01 e in the median, and by about 0.3 e at most, in perchlorates, where our DFT code's match a calculation with all the electrons."}, "notes": ["A Bader charge is not an oxidation state: in a salt it's usually smaller, and in an alloy it also counts how the atoms share the space.", "Our own script averages the atoms' charges, and gives any maximum of the density on a bond between two like atoms of a non-metal or metalloid to those atoms.", "Electrons between the atoms, as in an electride, count as an atom's unless the density has a maximum there."], "values": {"mean_charges_e": {"Zn": -0.49, "Al": 0.37}, "mean_basin_volumes_Å3": {"Zn": 17.2, "Al": 14.7}}, "structure": {"cell": {"a": 12.716, "b": 2.83, "c": 6.845, "beta": 116.55}, "sites": [["Zn", "2a", 0, 0, 0], ["Zn", "4i", 0.2236, 0, 0.1497], ["Al", "4i", 0.0793, 0, 0.7092], ["Al", "4i", 0.3645, 0, 0.6035]], "relaxed_in": "r²SCAN", "starting_structure": "a calculated one from the Alexandria database"}, "ground_state": {"method": "r²SCAN", "program": "our DFT code", "energy_above_hull_meV_per_atom": 70, "magnetic_order": "none"}, "run_times": {"this_property": ["Our DFT code, r²SCAN single point with Bader charges (7 atoms, 864 k-points): 9 s on 16 vCPUs (AMD EPYC)."]}}